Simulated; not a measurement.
{"series": "The ions of TiX3, in the gas", "what_changes": "the ligand X", "about": "These values are gathered from the members' own records, and the series may have further members that aren't given here. A pair of members is compared in the methods that have both. The methods disagree on it if two put it in opposite orders, each by more than any stated margin, and it's otherwise too close to tell if one is within that margin. Signs are counted likewise. A percentage is null where the mean size is within the margin. Agreement between methods doesn't show that they're right.", "quantities": [{"quantity": "the vertical ionisation energy, in eV", "methods_and_checks": ["Single points in PySCF, in a triple-zeta basis with diffuse functions (quadruple zeta for CCSD(T)), on ωB97X-D3(BJ) structures, with a shared spin–orbit shift and, unless the value is vertical, zero-point energy. A member may never have been made. The check that follows covers only the members that are marked as within it. On 24 measured vertical ionisation energies of transition metals' compounds (d⁰ and d¹⁰ halides and oxides, metallocenes and two carbonyls), ωB97M-V is off by a mean of 0.22 eV (2.3%), which passes the limit of 5% that was set beforehand, as do its trends."], "members": [{"member": "TiH3 (X = H)", "ωB97M-V": 8.82, "PBE0-D3(BJ)": 8.76, "r²SCAN-D4": 8.62, "B2GP-PLYP-D3(BJ)": 8.8, "CCSD(T)": 8.7}, {"member": "TiMe3 (X = Me)", "ωB97M-V": 7.43, "PBE0-D3(BJ)": 7.31, "r²SCAN-D4": 7.14, "B2GP-PLYP-D3(BJ)": 7.29, "CCSD(T)": 7.36}, {"member": "TiF3 (X = F)", "note": "It's within the check. CCSD(T) is unsure, since its triples move it by 0.66 eV for this value.", "ωB97M-V": 9.87, "PBE0-D3(BJ)": 9.79, "r²SCAN-D4": 9.41, "B2GP-PLYP-D3(BJ)": 9.7, "CCSD(T)": 9.76}, {"member": "TiCl3 (X = Cl)", "note": "It's within the check. CCSD(T) is unsure, since its triples move it by 0.82 eV for this value.", "ωB97M-V": 9.45, "PBE0-D3(BJ)": 9.24, "r²SCAN-D4": 8.87, "B2GP-PLYP-D3(BJ)": 8.96, "CCSD(T)": 9.1}, {"member": "TiBr3 (X = Br)", "note": "It's within the check. ωB97M-V is 0.51 eV from CCSD(T) for this value, so the main value is unsure. CCSD(T) is unsure, since its triples move it by 0.92 eV for this value.", "ωB97M-V": 9.18, "PBE0-D3(BJ)": 8.89, "r²SCAN-D4": 8.53, "B2GP-PLYP-D3(BJ)": 8.45, "CCSD(T)": 8.67}, {"member": "TiI3 (X = I)", "note": "It's within the check. ωB97M-V is 0.75 eV from CCSD(T) for this value, so the main value is unsure. CCSD(T) is unsure, since its triples move it by 1.01 eV for this value.", "ωB97M-V": 8.74, "PBE0-D3(BJ)": 8.37, "r²SCAN-D4": 8.01, "B2GP-PLYP-D3(BJ)": 7.67, "CCSD(T)": 7.99}, {"member": "Ti(NH2)3 (X = NH2, amido)", "ωB97M-V": 6.68, "PBE0-D3(BJ)": 6.55, "r²SCAN-D4": 6.3, "B2GP-PLYP-D3(BJ)": 6.35, "CCSD(T)": 6.48}, {"member": "Ti(NMe2)3 (X = NMe2, dimethylamido)", "ωB97M-V": 6.0, "PBE0-D3(BJ)": 5.81, "r²SCAN-D4": 5.59, "B2GP-PLYP-D3(BJ)": 5.48}, {"member": "Ti(NEtMe)3 (X = NEtMe, ethylmethylamido)", "ωB97M-V": 6.0, "PBE0-D3(BJ)": 5.79, "r²SCAN-D4": 5.56, "B2GP-PLYP-D3(BJ)": 5.46}, {"member": "Ti(OH)3 (X = OH, hydroxo)", "ωB97M-V": 7.77, "PBE0-D3(BJ)": 7.67, "r²SCAN-D4": 7.37, "B2GP-PLYP-D3(BJ)": 7.52, "CCSD(T)": 7.61}, {"member": "Ti(OMe)3 (X = OMe, methoxo)", "note": "CCSD(T) is unsure, since its triples move it by 0.63 eV for this value.", "ωB97M-V": 7.06, "PBE0-D3(BJ)": 6.89, "r²SCAN-D4": 6.6, "B2GP-PLYP-D3(BJ)": 6.64, "CCSD(T)": 6.8}, {"member": "Ti(OEt)3 (X = OEt, ethoxo)", "ωB97M-V": 6.92, "PBE0-D3(BJ)": 6.73, "r²SCAN-D4": 6.45, "B2GP-PLYP-D3(BJ)": 6.48}, {"member": "Ti(OiPr)3 (X = OiPr, isopropoxo)", "ωB97M-V": 6.81, "PBE0-D3(BJ)": 6.62, "r²SCAN-D4": 6.34, "B2GP-PLYP-D3(BJ)": 6.36}, {"member": "Ti(OtBu)3 (X = OtBu, tert-butoxo)", "ωB97M-V": 6.71, "PBE0-D3(BJ)": 6.51, "r²SCAN-D4": 6.24, "B2GP-PLYP-D3(BJ)": 6.24}, {"member": "Ti(SH)3 (X = SH, sulfanyl)", "note": "ωB97M-V is 0.41 eV from CCSD(T) for this value, so the main value is unsure. CCSD(T) is unsure, since its triples move it by 0.78 eV for this value.", "ωB97M-V": 8.36, "PBE0-D3(BJ)": 8.16, "r²SCAN-D4": 7.85, "B2GP-PLYP-D3(BJ)": 7.75, "CCSD(T)": 7.95}], "agreement": {"margin": 0.05, "all methods": {"on_each_member's_sign": {"agree": 15, "disagree": 0}, "on_each_pair's_order": {"agree": 100, "disagree": 2, "too_close_to_tell": 3}}, "PBE0-D3(BJ) against ωB97M-V": {"on_each_member's_sign": {"agree": 15, "disagree": 0}, "on_each_pair's_order": {"agree": 103, "disagree": 0, "too_close_to_tell": 2}, "mean_difference": -0.181, "mean_absolute_difference_as_percent_of_the_mean_size": 2.3, "mean_absolute_difference_in_changes_between_members_as_percent_of_their_mean_size": 5.9}, "r²SCAN-D4 against ωB97M-V": {"on_each_member's_sign": {"agree": 15, "disagree": 0}, "on_each_pair's_order": {"agree": 101, "disagree": 1, "too_close_to_tell": 3}, "mean_difference": -0.461, "mean_absolute_difference_as_percent_of_the_mean_size": 6.0, "mean_absolute_difference_in_changes_between_members_as_percent_of_their_mean_size": 9.7}, "B2GP-PLYP-D3(BJ) against ωB97M-V": {"on_each_member's_sign": {"agree": 15, "disagree": 0}, "on_each_pair's_order": {"agree": 100, "disagree": 2, "too_close_to_tell": 3}, "mean_difference": -0.443, "mean_absolute_difference_as_percent_of_the_mean_size": 5.7, "mean_absolute_difference_in_changes_between_members_as_percent_of_their_mean_size": 19.2}, "CCSD(T) against ωB97M-V": {"on_each_member's_sign": {"agree": 10, "disagree": 0}, "on_each_pair's_order": {"agree": 43, "disagree": 0, "too_close_to_tell": 2}, "mean_difference": -0.294, "mean_absolute_difference_as_percent_of_the_mean_size": 3.5, "mean_absolute_difference_in_changes_between_members_as_percent_of_their_mean_size": 19.1}}}, {"quantity": "the adiabatic ionisation energy, in eV", "methods_and_checks": ["Single points in PySCF, in a triple-zeta basis with diffuse functions (quadruple zeta for CCSD(T)), on ωB97X-D3(BJ) structures, with a shared spin–orbit shift and, unless the value is vertical, zero-point energy. A member may never have been made. Each ion has the lowest form that any start reached. Other isomers weren't searched for, and may lie lower. The check that follows covers only the members that are marked as within it. On 23 measured adiabatic ionisation energies of transition metals' compounds (small oxides, carbonyls, Cp compounds and three monofluorides), ωB97M-V is off by a mean of 0.22 eV (2.9%), which passes the limit of 5% that was set beforehand, as do its trends."], "members": [{"member": "TiH3 (X = H)", "note": "TiH3⁺ has 1 new H–H contact at a bonding distance (0.77 Å). So this value isn't comparable with an intact ion's.", "ωB97M-V": 7.07, "PBE0-D3(BJ)": 7.04, "r²SCAN-D4": 7.2, "B2GP-PLYP-D3(BJ)": 7.01, "CCSD(T)": 7.24}, {"member": "TiMe3 (X = Me)", "ωB97M-V": 6.99, "PBE0-D3(BJ)": 6.91, "r²SCAN-D4": 6.77, "B2GP-PLYP-D3(BJ)": 6.86, "CCSD(T)": 6.91}, {"member": "TiF3 (X = F)", "ωB97M-V": 9.47, "PBE0-D3(BJ)": 9.37, "r²SCAN-D4": 9.05, "B2GP-PLYP-D3(BJ)": 9.36, "CCSD(T)": 9.4}, {"member": "TiCl3 (X = Cl)", "note": "CCSD(T) is unsure, since its triples move it by 0.73 eV for this value.", "ωB97M-V": 9.18, "PBE0-D3(BJ)": 8.98, "r²SCAN-D4": 8.67, "B2GP-PLYP-D3(BJ)": 8.76, "CCSD(T)": 8.86}, {"member": "TiBr3 (X = Br)", "note": "ωB97M-V is 0.44 eV from CCSD(T) for this value, so the main value is unsure. CCSD(T) is unsure, since its triples move it by 0.83 eV for this value.", "ωB97M-V": 8.94, "PBE0-D3(BJ)": 8.69, "r²SCAN-D4": 8.38, "B2GP-PLYP-D3(BJ)": 8.3, "CCSD(T)": 8.5}, {"member": "TiI3 (X = I)", "note": "ωB97M-V is 0.63 eV from CCSD(T) for this value, so the main value is unsure. CCSD(T) is unsure, since its triples move it by 0.92 eV for this value.", "ωB97M-V": 8.62, "PBE0-D3(BJ)": 8.3, "r²SCAN-D4": 8.01, "B2GP-PLYP-D3(BJ)": 7.66, "CCSD(T)": 8.0}, {"member": "Ti(NH2)3 (X = NH2, amido)", "ωB97M-V": 6.49, "PBE0-D3(BJ)": 6.37, "r²SCAN-D4": 6.19, "B2GP-PLYP-D3(BJ)": 6.26, "CCSD(T)": 6.39}, {"member": "Ti(NMe2)3 (X = NMe2, dimethylamido)", "ωB97M-V": 5.76, "PBE0-D3(BJ)": 5.6, "r²SCAN-D4": 5.4, "B2GP-PLYP-D3(BJ)": 5.3}, {"member": "Ti(NEtMe)3 (X = NEtMe, ethylmethylamido)", "note": "Ti(NEtMe)3⁺ has 3 new Ti–C contacts at a bonding distance (2.66 Å). So this value isn't comparable with an intact ion's.", "ωB97M-V": 5.42, "PBE0-D3(BJ)": 5.21, "r²SCAN-D4": 5.02, "B2GP-PLYP-D3(BJ)": 4.91}, {"member": "Ti(OH)3 (X = OH, hydroxo)", "ωB97M-V": 7.46, "PBE0-D3(BJ)": 7.34, "r²SCAN-D4": 7.13, "B2GP-PLYP-D3(BJ)": 7.28, "CCSD(T)": 7.37}, {"member": "Ti(OMe)3 (X = OMe, methoxo)", "ωB97M-V": 6.77, "PBE0-D3(BJ)": 6.63, "r²SCAN-D4": 6.4, "B2GP-PLYP-D3(BJ)": 6.43, "CCSD(T)": 6.56}, {"member": "Ti(OEt)3 (X = OEt, ethoxo)", "ωB97M-V": 6.59, "PBE0-D3(BJ)": 6.45, "r²SCAN-D4": 6.2, "B2GP-PLYP-D3(BJ)": 6.24}, {"member": "Ti(OiPr)3 (X = OiPr, isopropoxo)", "ωB97M-V": 6.45, "PBE0-D3(BJ)": 6.29, "r²SCAN-D4": 6.06, "B2GP-PLYP-D3(BJ)": 6.08}, {"member": "Ti(OtBu)3 (X = OtBu, tert-butoxo)", "ωB97M-V": 6.35, "PBE0-D3(BJ)": 6.19, "r²SCAN-D4": 5.96, "B2GP-PLYP-D3(BJ)": 5.97}, {"member": "Ti(SH)3 (X = SH, sulfanyl)", "note": "ωB97M-V is 0.39 eV from CCSD(T) for this value, so the main value is unsure. CCSD(T) is unsure, since its triples move it by 0.73 eV for this value.", "ωB97M-V": 8.0, "PBE0-D3(BJ)": 7.81, "r²SCAN-D4": 7.53, "B2GP-PLYP-D3(BJ)": 7.43, "CCSD(T)": 7.61}], "agreement": {"margin": 0.05, "all methods": {"on_each_member's_sign": {"agree": 15, "disagree": 0}, "on_each_pair's_order": {"agree": 102, "disagree": 1, "too_close_to_tell": 2}}, "PBE0-D3(BJ) against ωB97M-V": {"on_each_member's_sign": {"agree": 15, "disagree": 0}, "on_each_pair's_order": {"agree": 104, "disagree": 0, "too_close_to_tell": 1}, "mean_difference": -0.159, "mean_absolute_difference_as_percent_of_the_mean_size": 2.2, "mean_absolute_difference_in_changes_between_members_as_percent_of_their_mean_size": 5.4}, "r²SCAN-D4 against ωB97M-V": {"on_each_member's_sign": {"agree": 15, "disagree": 0}, "on_each_pair's_order": {"agree": 102, "disagree": 1, "too_close_to_tell": 2}, "mean_difference": -0.373, "mean_absolute_difference_as_percent_of_the_mean_size": 5.3, "mean_absolute_difference_in_changes_between_members_as_percent_of_their_mean_size": 11.8}, "B2GP-PLYP-D3(BJ) against ωB97M-V": {"on_each_member's_sign": {"agree": 15, "disagree": 0}, "on_each_pair's_order": {"agree": 103, "disagree": 0, "too_close_to_tell": 2}, "mean_difference": -0.381, "mean_absolute_difference_as_percent_of_the_mean_size": 5.2, "mean_absolute_difference_in_changes_between_members_as_percent_of_their_mean_size": 18.0}, "CCSD(T) against ωB97M-V": {"on_each_member's_sign": {"agree": 10, "disagree": 0}, "on_each_pair's_order": {"agree": 45, "disagree": 0}, "mean_difference": -0.215, "mean_absolute_difference_as_percent_of_the_mean_size": 3.2, "mean_absolute_difference_in_changes_between_members_as_percent_of_their_mean_size": 20.6}}}, {"quantity": "the adiabatic electron affinity, in eV", "methods_and_checks": ["Single points in PySCF, in a triple-zeta basis with diffuse functions (quadruple zeta for CCSD(T)), on ωB97X-D3(BJ) structures, with a shared spin–orbit shift and, unless the value is vertical, zero-point energy. A member may never have been made. Each ion has the lowest form that any start reached. Other isomers weren't searched for, and may lie lower. The check that follows covers only the members that are marked as within it. On 36 measured adiabatic electron affinities of transition metals' compounds (mostly oxides and carbonyls, with only two halides), ωB97M-V is off by a mean of 0.20 eV (9.8%), which passes the limit of 12% that was set beforehand, as do its trends."], "members": [{"member": "TiH3 (X = H)", "note": "It's within the check.", "ωB97M-V": 1.21, "PBE0-D3(BJ)": 1.19, "r²SCAN-D4": 1.14, "B2GP-PLYP-D3(BJ)": 1.09, "CCSD(T)": 1.11}, {"member": "TiMe3 (X = Me)", "note": "The singlet of TiMe3⁻ lies too close to its triplet to be sure of its spin.", "ωB97M-V": 0.52, "PBE0-D3(BJ)": 0.47, "r²SCAN-D4": 0.38, "B2GP-PLYP-D3(BJ)": 0.45, "CCSD(T)": 0.48}, {"member": "TiF3 (X = F)", "note": "In the reference determinant of CCSD(T), TiF3⁻ is a mixture of spins (⟨S²⟩ is 0.57, against 0.00 for a pure singlet), which makes CCSD(T) less sure.", "ωB97M-V": 1.07, "PBE0-D3(BJ)": 0.89, "r²SCAN-D4": 0.86, "B2GP-PLYP-D3(BJ)": 0.92, "CCSD(T)": 0.98}, {"member": "TiCl3 (X = Cl)", "ωB97M-V": 2.18, "PBE0-D3(BJ)": 2.04, "r²SCAN-D4": 1.84, "B2GP-PLYP-D3(BJ)": 2.0, "CCSD(T)": 1.96}, {"member": "TiBr3 (X = Br)", "ωB97M-V": 2.45, "PBE0-D3(BJ)": 2.25, "r²SCAN-D4": 2.03, "B2GP-PLYP-D3(BJ)": 2.18, "CCSD(T)": 2.19}, {"member": "TiI3 (X = I)", "note": "ωB97M-V is 0.36 eV from CCSD(T) for this value, so the main value is unsure.", "ωB97M-V": 2.84, "PBE0-D3(BJ)": 2.57, "r²SCAN-D4": 2.35, "B2GP-PLYP-D3(BJ)": 2.42, "CCSD(T)": 2.48}, {"member": "Ti(NH2)3 (X = NH2, amido)", "note": "In ωB97M-V the anion lies above the neutral and a free electron, so it's at best metastable. The methods disagree on the spin of Ti(NH2)3⁻: the triplet is lower in PBE0-D3(BJ) and B2GP-PLYP-D3(BJ), by up to 0.10 eV. The relaxed Ti(NH2)3⁻ is taken as the singlet in every method. Ti(NH2)3⁻ holds its electron so weakly that more diffuse functions might bind it markedly more. Its own record has more doubts.", "ωB97M-V": -0.14, "PBE0-D3(BJ)": -0.21, "r²SCAN-D4": -0.15, "B2GP-PLYP-D3(BJ)": -0.22, "CCSD(T)": -0.06}, {"member": "Ti(NMe2)3 (X = NMe2, dimethylamido)", "note": "The singlet of Ti(NMe2)3⁻ lies too close to its triplet to be sure of its spin.", "ωB97M-V": 0.04, "PBE0-D3(BJ)": 0.08, "r²SCAN-D4": 0.01, "B2GP-PLYP-D3(BJ)": -0.04}, {"member": "Ti(NEtMe)3 (X = NEtMe, ethylmethylamido)", "ωB97M-V": 0.18, "PBE0-D3(BJ)": 0.2, "r²SCAN-D4": 0.16, "B2GP-PLYP-D3(BJ)": 0.05}, {"member": "Ti(OH)3 (X = OH, hydroxo)", "ωB97M-V": 0.18, "PBE0-D3(BJ)": 0.06, "r²SCAN-D4": 0.12, "B2GP-PLYP-D3(BJ)": 0.18, "CCSD(T)": 0.3}, {"member": "Ti(OMe)3 (X = OMe, methoxo)", "note": "Ti(OMe)3⁻ holds its electron so weakly that more diffuse functions might bind it markedly more.", "ωB97M-V": 0.06, "PBE0-D3(BJ)": -0.09, "r²SCAN-D4": -0.05, "B2GP-PLYP-D3(BJ)": -0.03, "CCSD(T)": 0.12}, {"member": "Ti(OEt)3 (X = OEt, ethoxo)", "ωB97M-V": 0.12, "PBE0-D3(BJ)": -0.05, "r²SCAN-D4": 0.0, "B2GP-PLYP-D3(BJ)": 0.01}, {"member": "Ti(OiPr)3 (X = OiPr, isopropoxo)", "ωB97M-V": 0.16, "PBE0-D3(BJ)": -0.04, "r²SCAN-D4": 0.01, "B2GP-PLYP-D3(BJ)": 0.01}, {"member": "Ti(OtBu)3 (X = OtBu, tert-butoxo)", "ωB97M-V": 0.21, "PBE0-D3(BJ)": 0.0, "r²SCAN-D4": 0.06, "B2GP-PLYP-D3(BJ)": 0.05}, {"member": "Ti(SH)3 (X = SH, sulfanyl)", "ωB97M-V": 1.96, "PBE0-D3(BJ)": 1.83, "r²SCAN-D4": 1.66, "B2GP-PLYP-D3(BJ)": 1.73, "CCSD(T)": 1.75}], "agreement": {"margin": 0.05, "all methods": {"on_each_member's_sign": {"agree": 9, "disagree": 1, "too_close_to_tell": 5}, "on_each_pair's_order": {"agree": 89, "disagree": 4, "too_close_to_tell": 12}}, "PBE0-D3(BJ) against ωB97M-V": {"on_each_member's_sign": {"agree": 10, "disagree": 1, "too_close_to_tell": 4}, "on_each_pair's_order": {"agree": 90, "disagree": 3, "too_close_to_tell": 12}, "mean_difference": -0.123, "mean_absolute_difference_as_percent_of_the_mean_size": 14.8, "mean_absolute_difference_in_changes_between_members_as_percent_of_their_mean_size": 9.4}, "r²SCAN-D4 against ωB97M-V": {"on_each_member's_sign": {"agree": 11, "disagree": 0, "too_close_to_tell": 4}, "on_each_pair's_order": {"agree": 93, "disagree": 0, "too_close_to_tell": 12}, "mean_difference": -0.175, "mean_absolute_difference_as_percent_of_the_mean_size": 19.7, "mean_absolute_difference_in_changes_between_members_as_percent_of_their_mean_size": 15.0}, "B2GP-PLYP-D3(BJ) against ωB97M-V": {"on_each_member's_sign": {"agree": 9, "disagree": 0, "too_close_to_tell": 6}, "on_each_pair's_order": {"agree": 91, "disagree": 0, "too_close_to_tell": 14}, "mean_difference": -0.149, "mean_absolute_difference_as_percent_of_the_mean_size": 16.8, "mean_absolute_difference_in_changes_between_members_as_percent_of_their_mean_size": 9.6}, "CCSD(T) against ωB97M-V": {"on_each_member's_sign": {"agree": 10, "disagree": 0}, "on_each_pair's_order": {"agree": 45, "disagree": 0}, "mean_difference": -0.102, "mean_absolute_difference_as_percent_of_the_mean_size": 12.2, "mean_absolute_difference_in_changes_between_members_as_percent_of_their_mean_size": 14.9}}}, {"quantity": "the peak of the total cross section for ionisation by electrons, in Å²", "methods_and_checks": ["The binary-encounter-Bethe (BEB) model, on PySCF's Hartree–Fock orbitals with its threshold moved to DFT's ionisation energy, or on G₀W₀'s levels from ωB97X-D3(BJ). Both have core potentials beyond Ne. On 1 measured peak cross section of a transition metal's compound, BEB on Hartree–Fock's levels is off by 0.30 Å² (2.0%), but that is too few to judge."], "members": [{"member": "TiH3 (X = H)", "BEB on Hartree–Fock's levels": 5.43, "BEB on G₀W₀'s levels": 5.64}, {"member": "TiMe3 (X = Me)", "BEB on Hartree–Fock's levels": 13.4, "BEB on G₀W₀'s levels": 14.9}, {"member": "TiF3 (X = F)", "BEB on Hartree–Fock's levels": 5.73, "BEB on G₀W₀'s levels": 6.9}, {"member": "TiCl3 (X = Cl)", "BEB on Hartree–Fock's levels": 12.0, "BEB on G₀W₀'s levels": 13.5}, {"member": "TiBr3 (X = Br)", "BEB on Hartree–Fock's levels": 14.6, "BEB on G₀W₀'s levels": 16.1}, {"member": "TiI3 (X = I)", "BEB on Hartree–Fock's levels": 18.4, "BEB on G₀W₀'s levels": 20.0}, {"member": "Ti(NH2)3 (X = NH2, amido)", "BEB on Hartree–Fock's levels": 11.7, "BEB on G₀W₀'s levels": 13.3}, {"member": "Ti(NMe2)3 (X = NMe2, dimethylamido)", "BEB on Hartree–Fock's levels": 27.1, "BEB on G₀W₀'s levels": 31.2}, {"member": "Ti(NEtMe)3 (X = NEtMe, ethylmethylamido)", "BEB on Hartree–Fock's levels": 34.7, "BEB on G₀W₀'s levels": 40.2}, {"member": "Ti(OH)3 (X = OH, hydroxo)", "BEB on Hartree–Fock's levels": 8.73, "BEB on G₀W₀'s levels": 10.3}, {"member": "Ti(OMe)3 (X = OMe, methoxo)", "BEB on Hartree–Fock's levels": 16.3, "BEB on G₀W₀'s levels": 19.0}, {"member": "Ti(OEt)3 (X = OEt, ethoxo)", "BEB on Hartree–Fock's levels": 23.7, "BEB on G₀W₀'s levels": 27.5}, {"member": "Ti(OiPr)3 (X = OiPr, isopropoxo)", "BEB on Hartree–Fock's levels": 31.1, "BEB on G₀W₀'s levels": 36.1}, {"member": "Ti(OtBu)3 (X = OtBu, tert-butoxo)", "BEB on Hartree–Fock's levels": 38.6, "BEB on G₀W₀'s levels": 44.8}, {"member": "Ti(SH)3 (X = SH, sulfanyl)", "BEB on Hartree–Fock's levels": 15.1, "BEB on G₀W₀'s levels": 16.6}], "agreement": {"BEB on G₀W₀'s levels against BEB on Hartree–Fock's levels": {"on_each_member's_sign": {"agree": 15, "disagree": 0}, "on_each_pair's_order": {"agree": 105, "disagree": 0}, "mean_difference": 2.63, "mean_absolute_difference_as_percent_of_the_mean_size": 14.3, "mean_absolute_difference_in_changes_between_members_as_percent_of_their_mean_size": 16.8}}}, {"quantity": "the mean static electronic polarisability, in Å³", "methods_and_checks": ["ωB97M-V without its VV10 term, in PySCF, with all electrons in x2c-TZVPPall and diffuse functions. The polarisability is the electronic part alone, from the dipole in small static fields. The check that follows covers only the members that are marked as within it. On 16 measured polarisabilities (of hydrides, halides, three metallocenes and OsO4), ωB97M-V is off by a mean of 0.31 Å³ (3.6%), which passes the limit of 6% that was set beforehand, as do its trends."], "members": [{"member": "TiH3 (X = H)", "ωB97M-V": 7.16}, {"member": "TiMe3 (X = Me)", "ωB97M-V": 12.6}, {"member": "TiF3 (X = F)", "ωB97M-V": 4.68}, {"member": "TiCl3 (X = Cl)", "ωB97M-V": 11.4}, {"member": "TiBr3 (X = Br)", "ωB97M-V": 15.0}, {"member": "TiI3 (X = I)", "ωB97M-V": 21.6}, {"member": "Ti(NH2)3 (X = NH2, amido)", "ωB97M-V": 10.2}, {"member": "Ti(NMe2)3 (X = NMe2, dimethylamido)", "ωB97M-V": 22.3}, {"member": "Ti(NEtMe)3 (X = NEtMe, ethylmethylamido)", "ωB97M-V": 27.4}, {"member": "Ti(OH)3 (X = OH, hydroxo)", "ωB97M-V": 7.26}, {"member": "Ti(OMe)3 (X = OMe, methoxo)", "ωB97M-V": 13.9}, {"member": "Ti(OEt)3 (X = OEt, ethoxo)", "ωB97M-V": 19.4}, {"member": "Ti(OiPr)3 (X = OiPr, isopropoxo)", "ωB97M-V": 24.8}, {"member": "Ti(OtBu)3 (X = OtBu, tert-butoxo)", "ωB97M-V": 30.1}, {"member": "Ti(SH)3 (X = SH, sulfanyl)", "ωB97M-V": 15.7}]}]}